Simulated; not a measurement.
{"formula": "TiPd5Pt6", "space_group": "Immm", "property": "plasma frequency and Fermi velocity", "method": {"name": "r²SCAN", "program": "The DFT code and BoltzTraP2 26.3.1", "known_error": "In our tests on 28 metals, its plasma frequencies missed the measured ones by 13% in the median and were mostly too high, most of all in the magnets Fe and FeSn, at 1.7 and 2.6 times the measured."}, "caution": "Some of these results are doubtful; see the notes after them.", "structure": {"cell": {"a": 3.889, "b": 7.902, "c": 11.737}, "sites": [["Ti", "2a", 0, 0, 0], ["Pd", "2d", 0.5, 0, 0.5], ["Pd", "4i", 0, 0, 0.3359], ["Pd", "4j", 0.5, 0, 0.1651], ["Pt", "4h", 0, 0.2591, 0.5], ["Pt", "8l", 0, 0.2457, 0.165]], "relaxed_in": "r²SCAN", "starting_structure": "a calculated one from the Alexandria database"}, "values": {"plasma_frequency_eV": null, "rms_fermi_velocity_1e5_m_per_s": null, "resistivity_times_mean_free_path_1e-16_ohm_m2": null}, "ground_state": {"method": "r²SCAN", "program": "dft", "energy_above_hull_meV_per_atom": 4, "magnetic_order": "none"}, "notes_on_the_results": {"notes": ["The sums over the Fermi surface are at 300 K, without spin–orbit coupling. The plasma frequency is Drude's, unscreened. All electrons are taken to have one mean free path λ, which isn't calculated. Correlations that make electrons heavier are left out. The figures below failed a check, so they are only a guide, and aren't given as values.", "The plasma frequency is 4.29 eV along a, 3.93 along b and 3.69 along c, with a root mean square of 3.98. The root-mean-square velocity is 2.78 × 10⁵ m/s. On their own k-mesh, these sums have 1.18 states per eV and atom at the Fermi level.", "The resistivity times λ is 8.81 × 10⁻¹⁶ Ω m² along a, 10.0 along b and 12.5 along c, with a harmonic mean of 10.2.", "These figures aren't quite converged: between the two densest k-meshes that were used, the lowest, the middle and the highest plasma frequency differ by 0.16, 0.10 and 0.13 eV, and their root mean square by 3%.", "These figures fail our check of the slopes at some points, where the interpolated ones are about 10% too shallow."]}, "run_times": {"this_property": ["r²SCAN single point with band energies, 29 runs (12 atoms, 288 k-points): from 13 s (bands at 76 k-points) to 63 s (bands at 800 k-points) on 16 vCPUs (AMD EPYC), summing to 21 min.", "BoltzTraP2, band interpolation and Boltzmann transport, 4 runs (12 atoms, 10 bands): from 3 s (76 irreducible k-points) to 13 s (1,319 irreducible k-points) on 4 vCPUs (Intel Xeon), summing to 25 s.", "BoltzTraP2, band interpolation and Boltzmann transport, 2 runs (12 atoms, 10 bands): 96 s (3,789 irreducible k-points) and 8.6 min (11,197 irreducible k-points) on 32 vCPUs (AMD EPYC).", "Together these used 11 vCPU-hours."]}}